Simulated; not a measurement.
{"fragment": "Mo(CO)6", "formula": "MoC6O6", "covered_by": "NH*, 16 in the cell, or 9.1 a nm²", "face": "Mo(110)", "about": "Part of a network of reactions for the thermal atomic layer deposition of Mo on itself. The slab was cut from the crystal at rev-vdW-DF2's lattice (a = 3.149 Å), and is 6.7 Å thick, with its lowest 50% of atoms held. In rev-vdW-DF2's tests of this slab with Cl, CO and an adatom, a finer k-mesh than the energies' moved an energy of adsorption by up to 0.03 eV (1.5%), a wider cell (where the site was the same) by 0.02 eV (0.8%), and more held layers by 0.02 eV (0.9%), where the percentages are of those energies' mean size. ", "method": "Plane-wave PAW DFT in our DFT code. rev-vdW-DF2 made the structures and vibrations, from starts that learned potentials proposed, and r²SCAN+rVV10, optB88-vdW and RPBE are single points on those structures. optB88-vdW is close kin to rev-vdW-DF2, so their agreement shows little. RPBE has no dispersion, so it binds large fragments too weakly, to the slab and to each other. A star marks what is adsorbed. Energies are electronic, with no zero-point energy unless they say so. PET-MAD ran with D3 dispersion. The slab is Mo100, with its lowest 50 atoms held, in a cell of 1.75 nm² by 25 Å, with a dipole correction. Its k-mesh is 2×2 shifted for structures and 3×3 for energies, which are extrapolated from a Gaussian smearing of 0.2 eV. Each energy had a search for lower electronic states. rev-vdW-DF2's also tested for a magnet, and the other methods have spin only where it found one. In a bond or a structure the slab's atoms are marked (s) and the layer's (l), and z is from the slab's highest atom under the layer alone. Atoms count as bonded within 1.22 times the sum of their covalent radii plus 0.1 Å, and hollows of different stacking aren't told apart. Wavenumbers are with the slab held still, so by the reduced mass the stretch of a bond to one of its atoms is too low, by up to about half where that atom is much the lighter. The layer is held still too, so the stretch of a heavy atom's bond to one of its light atoms can be several times too low. The layer's copies are spectators, and whatever the equation names is added to them. Every structure has that same count, which stay whole on the slab but are arranged anew, and its energy is taken against the layer alone, as its own search arranged it, which needn't be the lowest way. What is added can squeeze the spectators into the rest of a small cell, which can cost more than on a wide face at this coverage. Only a metal atom that is added, bare or in a complex, may bond to spectators, and not if one of its ligands is their like. Any other bond to one counts as another species, and so as another step. Whether such a layer would form, or last at a process's temperature, isn't tested here.", "the_layer_alone_in_rev-vdW-DF2": {"copies_by_their_bonds": {"N to 3 Mo": 11, "N to 4 Mo": 5}}, "known_errors": ["Against 9 binding energies of H, O and small molecules on Ru, Rh and Ir, derived from measurements, the mean absolute error was 0.33 eV (29% of the mean size) in rev-vdW-DF2, 0.49 (43%) in r²SCAN+rVV10, 0.33 (29%) in optB88-vdW and 0.29 (25%) in RPBE. In rev-vdW-DF2, all of them were too strong. RPBE's error is mostly that of NH₃ and two alkanes, which it binds too weakly or not at all. In rev-vdW-DF2, 7 differences between them of over 0.2 eV (0.61 on average) were 25% off, and 100% had the right sign. So rev-vdW-DF2 missed our pass mark (0.2 eV and 25%, with differences under 50% off and 85% right in sign). Trends between faces are barely tested. No measured case had a halogen, a precursor or a large ligand, or was on Mo or a compound.", "In all 26 whole reactions that were checked against tabulated enthalpies (of metal halides, carbonyls and RuO₄), all four methods put the way from the gaseous precursor to the film too far uphill, by a mean 1.6 to 1.9 eV a molecule (47% to 57% of the mean size). Their spread doesn't show this error, and how it's shared among the steps is unknown.", "That check is of clean faces. Among spectators only two values were checked, water's binding among O on Ru and CO's barrier to burning among O on Rh (with 0.44 of a layer, against the measured 0.5), and the mean absolute error was 0.18 eV (20% of the mean size) in rev-vdW-DF2, 0.33 (37%) in r²SCAN+rVV10, 0.18 (21%) in optB88-vdW and 0.27 (30%) in RPBE. These are too few for a pass.", "A lower arrangement may exist. A fragment that is no step's reactant has seldom had such a start.", "Of 161 random states and tops on covered faces, a search twice as long from another seed found one lower by over 0.1 eV for 29 (18%), by 1.12 eV at most, and only a higher one for 25. It found one for 1 of the 2 that had none.", "In 14 random cases with no spin in the narrower cells, VASP's r²SCAN+rVV10 gave the saddles' heights over their two ends within 0.008 eV of this program's on average (1.0% of their mean size), and 0.04 eV at worst."], "search": "The learned potential PET-MAD relaxed 56 starts, and then 32 changes to the lowest. The starts brought the free molecule down onto the layer or into a hole in it, or took its poses from the clean face, so a lower form may lie behind a barrier. Some were set aside, as it broke up (1 start). Another learned potential relaxed the lowest again. DFT relaxed 4 of the proposed structures.", "reaction": "Mo(CO)6(g) → Mo(CO)6*", "its_energy_eV": {"covered": {"rev-vdW-DF2": -3.93, "r²SCAN+rVV10": -4.53, "optB88-vdW": -3.6, "RPBE": -0.9, "range": "3.63 eV, 112% of their mean size (0.93 eV without RPBE)", "signs": "agree"}, "clean": {"rev-vdW-DF2": -4.69, "r²SCAN+rVV10": -5.26, "optB88-vdW": -4.4, "RPBE": -2.05}}, "rise_from_the_clean_face_eV": {"rev-vdW-DF2": 0.76, "r²SCAN+rVV10": 0.73, "optB88-vdW": 0.8, "RPBE": 1.16, "range": "0.43 eV, 50% of their mean size (0.07 eV without RPBE)", "signs": "agree"}, "in_rev-vdW-DF2": {"bonded": "Mo to 3 Mo; C to 3 Mo (×2); O to 2 Mo (×2); C to 4 Mo; O to 1 Mo", "bonded_on_the_clean_face": "Mo to 4 Mo; C to 3 Mo (×3); O to 1 Mo; O to 2 Mo; O to 3 Mo", "bonds_to_the_slab_Å": {"Mo1–Mo(s)": [2.91, 3.04, 3.05], "C4–Mo(s)": [2.06, 2.33, 2.48], "O5–Mo(s)": [2.23, 2.27], "C6–Mo(s)": [2.17, 2.18, 2.28, 2.69], "O7–Mo(s)": [2.15, 2.22], "C8–Mo(s)": [2.16, 2.21, 2.43], "O9–Mo(s)": [2.1]}, "own_bonds_Å": {"Mo1–C2": 2.01, "C2–O3": 1.16, "Mo1–C4": 2.17, "C4–O5": 1.3, "Mo1–C6": 2.18, "C6–O7": 1.36, "Mo1–C8": 2.2, "C8–O9": 1.28, "Mo1–C10": 2.01, "C10–O11": 1.16, "Mo1–C12": 2.02, "C12–O13": 1.16}, "bader_charge_e": -3.17, "bader_charges_e": {"Mo1": 1.32, "C2": 0.85, "O3": -1.13, "C4": -0.01, "O5": -1.12, "C6": -0.25, "O7": -1.06, "C8": -0.04, "O9": -1.09, "C10": 0.8, "O11": -1.14, "C12": 0.83, "O13": -1.13}, "work_function_eV": {"the_layer_alone": 3.08, "with_it": 3.96}, "wavenumbers_cm-1": "31 50 54 69 71 82 111 122 148 154 227 256 259 289 305 330 343 372 394 398 413 416 417 420 429 441 467 481 499 538 547 551 572 1028 1267 1281 1898 1924 1963", "to_the_nearest_spectators_Å": ["C10–H(l) 2.46", "O9–N(l) 2.67", "O5–N(l) 2.79"], "structure_Å": "Mo1 0.00 0.00 2.45; C2 1.13 -1.20 3.60; O3 1.79 -1.91 4.25; C4 1.86 0.35 1.39; O5 3.04 0.80 1.70; C6 -0.10 -1.80 1.23; O7 0.35 -3.04 1.56; C8 -1.59 1.21 1.53; O9 -2.71 1.61 2.03; C10 0.59 1.57 3.56; O11 1.01 2.47 4.16; C12 -1.49 -0.43 3.75; O13 -2.34 -0.70 4.49; Mo(s) -1.76 -0.74 0.09; Mo(s) 0.98 -0.59 -0.22; Mo(s) -0.19 1.82 0.01; Mo(s) 3.70 -0.43 -0.08; Mo(s) 2.50 2.03 -0.09; Mo(s) -0.86 -3.25 -0.20; Mo(s) 1.80 -3.14 -0.12; Mo(s) -2.90 2.13 0.00; H(l) 0.99 3.40 1.95; N(l) -4.38 3.38 0.93; N(l) 3.77 3.37 0.90"}, "run_times": ["a search for a fragment's layers with the learned potential PET-MAD (158 atoms): 1,638 s on 16 vCPUs (AMD EPYC).", "anneals by molecular dynamics, and relaxations with a learned potential, and not DFT (132 atoms): 91 s on one shared H100.", "relaxations with a learned potential, and not DFT, 2 runs (132 to 145 atoms): 2 to 3 s each on one shared H100.", "rev-vdW-DF2 relaxation of a slab in our DFT code, 9 runs (132 to 145 atoms): 108 to 902 s each on 16 vCPUs (AMD EPYC, Intel Xeon).", "rev-vdW-DF2 single point on a slab in our DFT code, with a search for lower electronic states, 4 runs (132 atoms): 90 to 723 s each on 16 vCPUs (AMD EPYC).", "a search for a fragment's poses with the learned potential PET-MAD (113 atoms): 598 s on 16 vCPUs (AMD EPYC).", "a search for a fragment's poses among spectators with the learned potential PET-MAD, 2 runs (145 atoms): 1,791 to 2,097 s each on 16 vCPUs (AMD EPYC).", "r²SCAN+rVV10 single point on a slab in our DFT code, with a search for lower electronic states, 4 runs (132 to 145 atoms): 457 to 609 s each on 16 vCPUs (AMD EPYC).", "optB88-vdW single point on a slab in our DFT code, with a search for lower electronic states, 4 runs (132 to 145 atoms): 181 to 227 s each on 16 vCPUs (AMD EPYC).", "RPBE single point on a slab in our DFT code, with a search for lower electronic states, 4 runs (132 to 145 atoms): 140 to 174 s each on 16 vCPUs (AMD EPYC, Intel Xeon).", "a run of our DFT code that needed more memory, 3 runs (132 to 145 atoms): 373 to 452 s each on 16 vCPUs (AMD EPYC).", "rev-vdW-DF2 single point on a slab in our DFT code, with a search for lower electronic states, 3 runs (132 to 145 atoms): 460 to 527 s each on 32 vCPUs (AMD EPYC, Intel Xeon).", "rev-vdW-DF2 force constants of an adsorbate by finite differences in our DFT code, 3 runs (145 atoms): 1,373 to 1,718 s each on 16 vCPUs (AMD EPYC).", "rev-vdW-DF2 relaxation with a molecule's height held in our DFT code, with the learned potential PET-MAD choosing the steps (145 atoms): 984 s on 16 vCPUs (AMD EPYC)."]}